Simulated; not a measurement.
{"formula": "NbRhTe2", "space_group": "P2_1/c", "property": "Bader charges", "method": {"name": "r²SCAN+rVV10, with Bader's analysis of the density", "program": "our DFT code", "known_error": "In our tests on over 100 crystals, our DFT code's and VASP's mean charges of an element differed by 0.01 e in the median, and by about 0.3 e at most, in perchlorates, where our DFT code's match a calculation with all the electrons."}, "notes": ["Sites are numbered by element in the order of the structure's list, and are given only where an element's atoms differ by 0.05 e or more.", "A Bader charge is not an oxidation state: in a salt it's usually smaller, and in an alloy it also counts how the atoms share the space.", "Our own script averages the atoms' charges, and gives any maximum of the density on a bond between two like atoms of a non-metal or metalloid to those atoms.", "Electrons between the atoms, as in an electride, count as an atom's unless the density has a maximum there.", "The values leave out spin–orbit coupling."], "caution": "The crystal's structure or ground state is in some doubt; see the notes after the results.", "values": {"mean_charges_e": {"Rh": -0.62, "Nb": 1.25, "Te": -0.32}, "charges_of_unlike_sites_e": {"Te1": -0.39, "Te2": -0.25}, "mean_basin_volumes_Å3": {"Rh": 17.6, "Nb": 14.5, "Te": 32.1}}, "structure": {"cell": {"a": 8.282, "b": 6.39, "c": 8.059, "beta": 115.43}, "sites": [["Rh", "4e", 0.1159, 0.1517, 0.0612], ["Nb", "4e", 0.0233, 0.527, 0.8185], ["Te", "4e", 0.2302, 0.743, 0.1525], ["Te", "4e", 0.3229, 0.2317, 0.4107]], "relaxed_in": "r²SCAN+rVV10", "starting_structure": "a calculated one from the Alexandria database"}, "ground_state": {"method": "r²SCAN+rVV10", "program": "our DFT code", "energy_above_hull_meV_per_atom": 35, "magnetic_order": "none"}, "notes_on_the_results": {"notes": ["The remaining notes are on the crystal's structure and ground state.", "Learned potentials relaxed some other structures of this formula and put them higher, and DFT didn't calculate them, so one may still be lower."]}, "run_times": {"this_property": ["Our DFT code, r²SCAN+rVV10 single point with Bader charges (16 atoms, 240 k-points): 68 s on 16 vCPUs (Intel Xeon)."]}}